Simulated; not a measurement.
{"formula": "RbCuMnS2", "space_group": "I-4m2", "property": "magnetic ordering temperature, exchange couplings and magnons", "method": {"name": "r²SCAN linear response, with a classical Monte Carlo", "program": "The DFT code and UppASD 6.0.2", "known_error": "On insulators it came within a fifth of the measured ordering temperature for 10 of 16 in our first test, but within a quarter for only 3 of 11 in a second, where it gave 0.5 to 5 times the measured one."}, "notes": ["The spins are turned slightly, with all the electrons free to relax, and the energy is mapped on E = −Σ J e·e over pairs of unit vectors, so a positive J favours parallel spins.", "The magnons are from linear spin-wave theory without anisotropy.", "The response is on a k-mesh of 90 points, with 112 empty bands and a smearing of 0.05 eV.", "The Curie–Weiss temperature is much rougher than an ordering temperature, and can have the wrong sign where couplings compete.", "A coupling's neighbours are the number of such pairs that an atom of its first site has, on average.", "With the same couplings, quantum spins S would have mean-field and Curie–Weiss temperatures (S + 1)/S times as large as these classical ones.", "For Cr, Mn, Fe and Ni, r²SCAN's couplings are about 1.1 to 1.7 times too strong (judging by Alaei et al., arXiv:2504.15764). Classical spins order too low, which partly hides that in the temperature.", "The remaining notes are on the crystal's structure and ground state.", "r²SCAN can choose the wrong magnetic order, or give one to a crystal that really has none."], "caution": "Some of these results are doubtful; see the notes after them.", "structure": {"cell": {"a": 3.961, "c": 13.666}, "sites": [["Rb", "2a", 0, 0, 0], ["Cu", "2c", 0, 0.5, 0.25], ["Mn", "2d", 0, 0.5, 0.75], ["S", "4e", 0, 0, 0.3491]], "relaxed_in": "r²SCAN", "starting_structure": "a calculated one from the Materials Project"}, "values": {"neel_temperature_K": 238, "mean_field_temperature_K": 569, "curie_weiss_temperature_K": -542, "model_keeps_the_order": true, "magnon_bandwidth_meV": 64, "fastest_magnon_speed_km_per_s": 26, "slowest_magnon_speed_km_per_s": 0.7, "mean_spins_with_what_they_induce_μB": {"Mn": 4.79}, "chief_couplings": [{"pair": "Mn–Mn", "distance_Å": 3.96, "neighbours": 4, "spins": "opposed", "J_meV": -35.5}, {"pair": "Mn–Mn", "distance_Å": 5.6, "neighbours": 4, "spins": "parallel", "J_meV": 1.3}, {"pair": "Mn–Mn", "distance_Å": 7.38, "neighbours": 8, "spins": "half opposed", "J_meV": -0.23}]}, "ground_state": {"method": "r²SCAN", "program": "dft", "energy_above_hull_meV_per_atom": 0, "magnetic_order": "antiferromagnetic"}, "notes_on_the_results": {"notes": ["In this calculation it is an insulator.", "All of one atom's couplings add up to: Mn +147 meV. In such a sum each counts as positive where it favours this order. The model fades them out between 7 and 14 Å, and each sum is of the faded ones, though the chief couplings are given whole. In the model, parallel spins lie 144 meV per spin above this order, with the structure held.", "In the model this order is stable against every small turn, so no spiral, canting or other order lies lower.", "In one direction its order has next to no stiffness, since its layers or chains are hardly coupled or since couplings cancel, and a lone layer or chain of such spins never quite orders. So the Monte Carlo's figure is only an estimate: the temperature at which the order spreads across the finite sample that was simulated, or across one of its layers. Whether and where the real crystal orders would depend on its anisotropy and on quantum fluctuations, which are left out.", "The remaining notes are on the crystal's structure and ground state.", "Without a U, the gap in r²SCAN of a compound with moments on an open d shell can be several times too narrow."]}, "run_times": {"this_property": ["r²SCAN single point (10 atoms, 72 k-points, spin-polarised, light settings): 19 s on 4 vCPUs (Intel Xeon).", "r²SCAN single point with exchange couplings (10 atoms, 90 k-points, spin-polarised): 2.6 min on 16 vCPUs (Intel Xeon).", "UppASD, classical Heisenberg Monte Carlo temperature scan with the model's ground state and spin waves (2 spins and 102 couplings per cell, supercells of some thousands of spins): 25 s on 16 vCPUs (AMD EPYC).", "Together these used 50 vCPU-minutes."]}}